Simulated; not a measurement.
{"formula": "BaSnS3", "space_group": "Pnma", "property": "point defect", "of": {"defect": "interstitial Sn"}, "method": {"name": "HSE06 supercell at one k-point, with the atoms held where r²SCAN+rVV10 left them after a search in PBEsol, and corrected for its size", "program": "VASP 6.6.1, with our DFT code for the band gap and the permittivities, and pydefect 0.10.1 for the correction"}, "notes": ["Charges from +4 to 0 were calculated, in a supercell of 80 atoms whose images lie 11.6 Å apart. There, at one mean-value k-point, away from Γ, VASP relaxed 21 defect structures with PBEsol, and then, with r²SCAN+rVV10, the best at each charge that the defect held. A relaxation stops, often at its first step in the second functional, once it is predicted to gain under 4 meV more in the first or 8 meV in the second, and that gain is counted. One that runs out of steps may have up to 50 meV left. The size correction (after Kumagai and Oba) uses a static permittivity of 12 to 20 by axis.", "Only its likeliest places were calculated, so a lower one may have been missed. Only the nearest neighbours are listed, so longer bonds may be left out.", "The remaining notes are on the crystal's structure and ground state.", "The gap in r²SCAN+rVV10 is typically 20 to 30% too narrow, by our tests."], "caution": "Some of these results are doubtful; see the notes after them.", "values": {"host_band_gap_eV": 1.69, "stable_charges": [4, 2, 0], "further_charges_may_be_stable": true, "transition_levels": [{"charges": "+4/+2", "above_valence_band_eV": 0.5, "below_conduction_band_eV": 1.18}, {"charges": "+2/0", "above_valence_band_eV": 0.98, "below_conduction_band_eV": 0.71}]}, "structure": {"cell": {"a": 8.533, "b": 3.933, "c": 14.56}, "sites": [["Ba", "4c", 0.0775, 0.25, 0.174], ["Sn", "4c", 0.3322, 0.25, 0.9427], ["S", "4c", 0.21, 0.25, 0.7903], ["S", "4c", 0.3387, 0.25, 0.5025], ["S", "4c", 0.4719, 0.25, 0.1011]], "relaxed_in": "r²SCAN+rVV10", "starting_structure": "a calculated one from the Materials Project"}, "ground_state": {"method": "r²SCAN+rVV10", "program": "our DFT code", "energy_above_hull_meV_per_atom": 0, "magnetic_order": "none"}, "notes_on_the_results": {"notes": ["VASP then ran HSE06 on five of the defect's structures and on the perfect cell, with the atoms held. Those are the states that were stable in r²SCAN or might become so, and the hybrid hasn't tested any other charge. The valence-band top is the perfect cell's highest level, moved by r²SCAN's step from its k-point to the true top, and the gap of 1.7 eV is HSE06's by our DFT code. These values leave out spin–orbit coupling, which hardly changes the ground state's gap.", "As the Fermi level rises through the gap, the defect's charge goes from +4 to +2, then 0. (+4/+2) lies 0.50 eV above the valence-band top and 1.18 eV below the conduction-band bottom. It takes more than one electron at once (negative U), and there the charge +3 lies 0.14 eV higher. (+2/0) lies 0.98 eV above the valence-band top and 0.71 eV below the conduction-band bottom. It takes more than one electron at once (negative U), and there the charge +1 lies 0.36 eV higher. No negative state was found to be stable in the gap.", "Counting from the valence-band top, the study from r²SCAN+rVV10's energies, in the same gap, has (+4/+2) at 0.41 eV; (+2/0) at 1.05 eV.", "At a charge of +2, it has 4 S at 2.43 to 2.58 Å and 1 Sn at 2.70 Å. At a charge of 0, it has 4 S at 2.51 to 2.75 Å and 2 Sn at 2.66 Å, and 2 Sn atoms have moved 0.9 Å away from it. At a charge of +4, it has 5 S at 2.37 to 2.79 Å, and one Sn atom has moved 0.8 Å away from it.", "No run was made at a negative charge, since the search stops where PBEsol shows no level of the defect's own for more electrons, so such a state isn't ruled out."], "on_the_method": {"known_error": "This sort of defect wasn't checked systematically, but donors' levels deeper than 0.1 eV were 0.3 eV from measured ones on average, and anion vacancies' 0.5 eV."}}, "run_times": {"this_property": ["Our DFT code, r²SCAN single point, 2 runs (20 atoms): 16 s (20 k-points) and 21 s (84 k-points) on 4 vCPUs (AMD EPYC).", "Our DFT code, r²SCAN single point with band energies, 2 runs (20 atoms, 20 k-points): 7 s (bands at 25 k-points) and 12 s (bands at 46 k-points) on 16 vCPUs (AMD EPYC).", "Our DFT code, r²SCAN single point with band energies (20 atoms, 20 k-points, bands at 7 k-points): 9 s on 4 vCPUs (AMD EPYC).", "Our DFT code, HSE06 single point with band energies (20 atoms, 32 k-points, bands at 4 k-points): 2.7 min on 32 vCPUs (AMD EPYC).", "Our DFT code, r²SCAN single point with band energies (20 atoms, 42 k-points, bands at 4 k-points): 19 s on 4 vCPUs (AMD EPYC).", "Our DFT code, r²SCAN DFPT Γ-point phonons, permittivity and Born charges with their ground state (20 atoms, 48 k-points, further k-points of its own for the field's response): 87 s on 16 vCPUs (AMD EPYC).", "pydefect, finite-size charge corrections, 23 runs: 2 to 3 s each on 4 vCPUs, summing to 51 s.", "Its runs, timed or not, include those on the perfect crystal, and the semilocal search for the defect's structures."]}}